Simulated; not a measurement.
{"formula": "Ca2PtSnO6", "space_group": "P2_1/c", "property": "point defect", "of": {"defect": "O vacancy", "site": ["O", "4e", 0.1398, 0.2014, 0.4462]}, "method": {"name": "HSE06 supercell at one k-point, with the atoms held where r²SCAN left them after a search in PBEsol, and corrected for its size", "program": "VASP 6.6.1, with our DFT code for the band gap and the permittivities, and pydefect 0.10.1 for the correction", "known_error": "Seven anion vacancies' levels were 0.5 eV from measured ones on average."}, "notes": ["The remaining notes are on the crystal's structure and ground state.", "In our tests on compounds of Rh, Ir, Pd, Pt or Au with oxygen or a halogen, the gap in r²SCAN was typically 30 to 50% narrower than HSE06's, which may itself be too wide."], "caution": "Some of these results are doubtful; see the notes after them.", "structure": {"cell": {"a": 5.456, "b": 5.64, "c": 9.451, "beta": 124.56}, "sites": [["Ca", "4e", 0.2319, 0.0589, 0.7487], ["Pt", "2a", 0, 0, 0], ["Sn", "2d", 0.5, 0, 0.5], ["O", "4e", 0.1398, 0.2014, 0.4462], ["O", "4e", 0.245, 0.6999, 0.4441], ["O", "4e", 0.3537, 0.0382, 0.2471]], "relaxed_in": "r²SCAN", "starting_structure": "a calculated one from the Alexandria database"}, "values": {"host_band_gap_eV": 2.76, "stable_charges": [2, 1, 0, -1], "transition_levels": [{"charges": "+2/+1", "above_valence_band_eV": 0.25, "below_conduction_band_eV": 2.5}, {"charges": "+1/0", "above_valence_band_eV": 1.14, "below_conduction_band_eV": 1.61}, {"charges": "0/-1", "above_valence_band_eV": 2.52, "below_conduction_band_eV": 0.24}]}, "ground_state": {"method": "r²SCAN", "program": "our DFT code", "energy_above_hull_meV_per_atom": 37, "magnetic_order": "none"}, "notes_on_the_results": {"notes": ["Charges from +2 to −2 were calculated, in a supercell of 80 atoms whose images lie 10.9 Å apart. There, at one mean-value k-point, away from Γ, VASP relaxed 13 defect structures with PBEsol, and then, with r²SCAN, the best at each charge that the defect held. A relaxation stops, often at its first step in the second functional, once it is predicted to gain under 4 meV more in the first or 8 meV in the second, and that gain is counted. One that runs out of steps may have up to 50 meV left. The size correction (after Kumagai and Oba) uses a static permittivity of 12.8 to 15.7 by axis. Of three sites it is on the one that is lowest at a charge of +2, by 0.05 and 0.09 eV in PBEsol. Its other charges were started only there, and on another site its levels may differ.", "VASP then ran HSE06 on five of the defect's structures and on the perfect cell, with the atoms held. Those are the states that were stable in r²SCAN or might become so, and the hybrid hasn't tested any other charge. The valence-band top is the perfect cell's highest level, moved by r²SCAN's step from its k-point to the true top, and the gap of 2.8 eV is HSE06's by our DFT code. These values leave out spin–orbit coupling, which narrows the ground state's gap by 0.09 eV.", "As the Fermi level rises through the gap, the defect's charge goes from +2 to +1, then 0, then −1. (+2/+1) lies 0.25 eV above the valence-band top and 2.50 eV below the conduction-band bottom. (+1/0) lies 1.14 eV above the valence-band top and 1.61 eV below the conduction-band bottom. (0/−1) lies 2.52 eV above the valence-band top and 0.24 eV below the conduction-band bottom.", "Counting from the valence-band top, the study from r²SCAN's energies, in the same gap, has (+2/+1) at 0.44 eV; (+1/0) at 1.11 eV; (0/−1) at 2.46 eV.", "At a charge of +2, its nearest Pt (at first 2.03 Å away) moves about 0.05 Å outwards, its nearest Sn (at first 2.07 Å away) moves about 0.2 Å outwards, and its nearest Ca (at first 2.33 Å away) moves about 0.15 Å outwards. At a charge of +1, with one unpaired electron and 83% of the atoms' spin on one Pt and one O, its nearest Pt (at first 2.03 Å away) moves about 0.05 Å inwards, its nearest Sn (at first 2.07 Å away) moves about 0.15 Å outwards, and its nearest Ca (at first 2.33 Å away) moves about 0.1 Å outwards. At a charge of 0, its nearest Pt (at first 2.03 Å away) moves about 0.3 Å inwards, its nearest Sn (at first 2.07 Å away) moves about 0.05 Å outwards, and its nearest Ca (at first 2.33 Å away) moves about 0.05 Å outwards. At a charge of −1, with one unpaired electron and 45% of the atoms' spin on one Sn and one Pt, its nearest Pt (at first 2.03 Å away) moves about 0.3 Å inwards, its nearest Sn (at first 2.07 Å away) moves about 0.1 Å inwards, and its nearest Ca (at first 2.33 Å away) moves by under 0.05 Å on average.", "At a charge of +2, HSE06 leaves a force of 1.1 eV/Å, net of any in the perfect cell, on an atom, so that state might gain up to some tenths of an eV by relaxing.", "That near the valence-band top, and at so high a charge, (+2/+1) may not lie in the gap at all, given the error of the correction for the cell's size.", "In the study in r²SCAN, the last electron at a charge of −1 is bound hardly more deeply, if at all, than one that traps itself in the perfect crystal, which gains perhaps 0.21 eV with its self-interaction avoided. So it may belong or pass to the host, and that charge may not be stable. In such a compound of Pt, HSE06's gap may be too wide as well as too narrow, and the levels' depths err with it."]}, "run_times": {"this_property": ["Our DFT code, r²SCAN single point (20 atoms, 36 k-points): 11 s on 4 vCPUs (AMD EPYC).", "Our DFT code, HSE06 single point with band energies (20 atoms, 40 k-points, bands at 2 k-points): 87 s on 16 vCPUs (AMD EPYC).", "Our DFT code, r²SCAN single point with band energies (20 atoms, 72 k-points, bands at 4 k-points): 14 s on 4 vCPUs (AMD EPYC).", "Our DFT code, r²SCAN DFPT Γ-point phonons, permittivity and Born charges with their ground state (20 atoms, 72 k-points, further k-points of its own for the field's response): 91 s on 16 vCPUs (AMD EPYC).", "pydefect, finite-size charge corrections, 19 runs: 2 to 3 s each on 4 vCPUs, summing to 40 s.", "Its runs, timed or not, include those on the perfect crystal, and the semilocal search for the defect's structures."]}}